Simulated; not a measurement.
{"formula": "BaCaLa2Se4", "space_group": "P2/m", "property": "plasma frequency and Fermi velocity", "method": {"name": "r²SCAN+rVV10", "program": "The DFT code and BoltzTraP2 26.3.1", "known_error": "In our tests on 28 metals, its plasma frequencies missed the measured ones by 13% in the median and were mostly too high, most of all in the magnets Fe and FeSn, at 1.7 and 2.6 times the measured."}, "notes": ["BoltzTraP2 interpolated the bands from 4992 irreducible k-points. The sums over the Fermi surface are at 300 K, without spin–orbit coupling. The plasma frequency is Drude's, unscreened. All electrons are taken to have one mean free path λ, which isn't calculated. Correlations that make electrons heavier are left out."], "structure": {"cell": {"a": 7.542, "b": 4.326, "c": 7.605, "beta": 109.03}, "sites": [["Ba", "1a", 0, 0, 0], ["Ca", "1e", 0.5, 0.5, 0], ["La", "1f", 0, 0.5, 0.5], ["La", "1g", 0.5, 0, 0.5], ["Se", "2m", 0.2628, 0, 0.7505], ["Se", "2n", 0.2662, 0.5, 0.2599]], "relaxed_in": "r²SCAN+rVV10", "starting_structure": "a calculated one from the Alexandria database"}, "values": {"plasma_frequency_eV": 3.58, "rms_fermi_velocity_1e5_m_per_s": 5.64, "resistivity_times_mean_free_path_1e-16_ohm_m2": 22.8, "lowest_plasma_frequency_eV": 3.34, "highest_plasma_frequency_eV": 3.74, "resistivity_times_mean_free_path_along_best_axis_1e-16_ohm_m2": 21.6, "resistivity_times_mean_free_path_along_worst_axis_1e-16_ohm_m2": 25.2}, "ground_state": {"method": "r²SCAN+rVV10", "program": "dft", "energy_above_hull_meV_per_atom": 72, "magnetic_order": "none"}, "notes_on_the_results": {"notes": ["The plasma frequency is 3.74 eV along b, 3.66 at 3° from a and 3.34 at 3° from the normal to the ab plane, with a root mean square of 3.58. On their own k-mesh, these sums have 0.45 states per eV and atom at the Fermi level.", "The resistivity times λ is 21.6 × 10⁻¹⁶ Ω m² along b, 21.8 at 2° from a and 25.2 at 2° from the normal to the ab plane, with a harmonic mean of 22.8."]}, "run_times": {"this_property": ["r²SCAN+rVV10 single point with band energies, 11 runs (8 atoms, 200 k-points): from 13 s (bands at 100 k-points) to 44 s (bands at 1,664 k-points) on 16 vCPUs, summing to 4.9 min.", "BoltzTraP2, band interpolation and Boltzmann transport, 4 runs (8 atoms, 4 bands): from 3 s (250 irreducible k-points) to 13 s (1,744 irreducible k-points) on 4 vCPUs (AMD EPYC), summing to 24 s.", "BoltzTraP2, band interpolation and Boltzmann transport (8 atoms, 4 bands, 4,992 irreducible k-points): 51 s on 32 vCPUs (AMD EPYC).", "Together these used 1.8 vCPU-hours."]}}